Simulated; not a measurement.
{"formula": "CsLaHgTe3", "space_group": "Cmcm", "property": "spin–orbit splittings at the band edges", "method": {"name": "r²SCAN with spin–orbit coupling", "program": "dft", "known_error": "In our tests on 11 semiconductors with no atom heavier than tellurium, r²SCAN's split-off energies were typically 5% under the measured ones (in Carrier and Wei, arXiv:cond-mat/0403409), while its gaps are usually too narrow, and its spin splittings have had only one test against measurement (Sakano et al., arXiv:1205.3005)."}, "notes": ["The bands, and so the gap, were made self-consistent with spin–orbit coupling, with no atom moved.", "The crystal has an inversion, which with time reversal keeps every level twofold, so no band's spins are split.", "The remaining notes are on the crystal's structure and ground state.", "The gap in r²SCAN+rVV10 is typically 20 to 30% too narrow, by our tests.", "With spin–orbit coupling a gap in r²SCAN+rVV10 is usually too narrow, so it needn't be nearer the real one than the gap without."], "caution": "Some of these results are doubtful; see the notes after them.", "structure": {"cell": {"a": 4.643, "b": 16.595, "c": 12.112}, "sites": [["Cs", "4c", 0, 0.252, 0.25], ["La", "4a", 0, 0, 0], ["Hg", "4c", 0, 0.5428, 0.25], ["Te", "4c", 0, 0.9339, 0.25], ["Te", "8f", 0, 0.3691, 0.5523]], "relaxed_in": "r²SCAN+rVV10", "starting_structure": "a calculated one from the Open Quantum Materials Database"}, "values": {"r²SCAN_gap_without_the_coupling_eV": 1.46, "r²SCAN_gap_with_the_coupling_eV": 1.26, "valence_top_at": "Γ", "conduction_bottom_at": "Γ", "valence_spin_splitting_meV": 0, "valence_spin_splitting_coefficient_α_eV_Å": 0, "conduction_spin_splitting_meV": 0, "conduction_spin_splitting_coefficient_α_eV_Å": 0}, "ground_state": {"method": "r²SCAN+rVV10", "program": "dft", "energy_above_hull_meV_per_atom": 0, "magnetic_order": "none"}, "notes_on_the_results": {"notes": ["Without the coupling, the valence edge at Γ has three levels within 188 meV. With it, the second pair of levels there lies 140 meV lower than the first, and the third 340 meV lower. The closest fit to one threefold level has a split-off energy of 237 meV. That doesn't count as a value, since without the coupling another level lies only 67 meV beyond them, and may be among those pairs.", "Without the coupling, the conduction edge isn't a threefold level that lies clear of the other bands, so it gets no split-off energy."]}, "run_times": {"this_property": ["r²SCAN single point, 2 runs (12 atoms): 18 s (24 k-points) and 21 s (96 k-points) on 4 vCPUs (Intel Xeon).", "r²SCAN single point with band energies (12 atoms, 24 k-points, bands at 48 k-points): 27 s on 16 vCPUs (Intel Xeon).", "r²SCAN single point with band energies (12 atoms, 24 k-points, bands at 4 k-points): 16 s on 4 vCPUs (Intel Xeon).", "r²SCAN+SOC single point with band energies (12 atoms, 24 k-points, with a search for the band edges over many further k-points): 34 s on 16 vCPUs (Intel Xeon).", "Together these used 20 vCPU-minutes."]}}